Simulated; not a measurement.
{"formula": "HoCuGe", "space_group": "P6_3/mmc", "property": "band gap", "method": {"name": "HSE06, without phonons or spin–orbit coupling", "program": "our DFT code", "known_error": "In our tests HSE06 closed several narrow gaps, of up to 0.3 eV, and an optical one of 0.75 eV. A zero can also be false where the real crystal has a lower symmetry."}, "notes": ["The remaining notes are on the crystal's structure and ground state.", "Ho is calculated as trivalent, with its 4f electrons held in the core, so their moment and levels are left out. Its PAW file is pslibrary's, regenerated with an added f projector that was set by agreement with VASP."], "structure": {"cell": {"a": 4.169, "c": 7.443}, "sites": [["Ho", "2a", 0, 0, 0], ["Cu", "2c", "1/3", "2/3", 0.25], ["Ge", "2d", "1/3", "2/3", 0.75]], "relaxed_in": "r²SCAN", "starting_structure": "a calculated one from the Materials Project"}, "values": {"band_gap_eV": 0.0}, "ground_state": {"method": "r²SCAN", "program": "our DFT code", "energy_above_hull_meV_per_atom": 0, "band_gap_eV": 0.0, "magnetic_order_without_4f_moments": "none"}, "run_times": {"this_property": ["Our DFT code, HSE06 single point with band energies (6 atoms, 196 k-points, bands at 4 k-points): 92 s on 16 vCPUs (AMD EPYC)."]}}